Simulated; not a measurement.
{"formula": "CaSnSe2", "space_group": "P4/nmm", "property": "orbital make-up of the electronic states", "method": {"name": "r²SCAN+rVV10, with Löwdin's projections of the states", "program": "our DFT code", "known_error": "In our tests on 61 crystals, our DFT code and VASP agreed within 0.05 eV on a centre and 1 point on a share nine times in ten, but another choice of orbitals often changes a share by 10 to 60% of itself, and typically moves a centre by 0.1 eV, or by 0.3 for an early metal's d and 0.7 for a metal's p."}, "notes": ["Our DFT code projects the states on free atoms' orbitals, made orthogonal by Löwdin's method, and our own script averages over energy, so counts and shares are approximate.", "A shell's centre is the mean energy of the middle 80% of its filled states, over all its element's atoms, and its marks are the means around their 10% and 90% points. Its count includes its share of the bonds, so a formally empty shell has one too.", "Energies are from the valence-band top, and states are counted down to −17 eV. A shell may have gaps between its marks, so its centre is a mean and needn't be a level. Weight in a distant band can pull a mark far out, and the centre too.", "The shares of the highest filled and the lowest empty state are means over any states that are degenerate with them. Those within 0.3 eV can differ, since a flatter band nearby can outweigh that state.", "The rest of the states lies in shells that aren't named, such as most elements' outer s, or in no orbital, as between the atoms. Most metals' empty p shells aren't projected on, so their neighbours' counts and shares take in part of that weight.", "The empty d shell of Ca is projected on for the shares, and not for the counts.", "The d shell of Ca is wide enough to take in part of the neighbours' states, so its weight in the filled states can be too high.", "These states are calculated without spin–orbit coupling, which would split Se 4p and Sn 5p."], "caution": "The crystal's structure or ground state is in some doubt; see the notes after the results.", "values": {"filled_shells": {"Sn 5s": {"electrons_per_atom": 1.9, "centre_eV": -6.27, "lower_mark_eV": -9.2, "upper_mark_eV": -1.2}, "Sn 5p": {"electrons_per_atom": 1.7, "centre_eV": null, "lower_mark_eV": null, "upper_mark_eV": -1.9}, "Se 4p": {"electrons_per_atom": 5.0, "centre_eV": -3.35, "lower_mark_eV": -5.5, "upper_mark_eV": -1.9}}, "shares_within_0.3_eV_of_the_valence_band_top_percent": {"Se 4p": 51, "Sn 5s": 33, "Sn 5p": 6, "Ca 3d": 5, "the rest": 4}, "shares_within_0.3_eV_of_the_conduction_band_bottom_percent": {"Sn 5p": 75, "Se 4p": 5, "Sn 5s": 1, "Ca 3d": 1, "the rest": 19}, "shares_of_the_highest_filled_state_percent": {"Se 4p": 55, "Sn 5s": 37, "Ca 3d": 5, "the rest": 3}, "shares_of_the_lowest_empty_state_percent": {"Sn 5p": 75, "Se 4p": 3, "the rest": 21}}, "structure": {"origin_choice": 2, "cell": {"a": 4.209, "c": 11.978}, "sites": [["Ca", "2c", 0.25, 0.25, 0.1247], ["Sn", "2c", 0.25, 0.25, 0.6275], ["Se", "2c", 0.25, 0.25, 0.3702], ["Se", "2c", 0.25, 0.25, 0.8766]], "relaxed_in": "r²SCAN+rVV10", "starting_structure": "a calculated one from the Open Quantum Materials Database"}, "ground_state": {"method": "r²SCAN+rVV10", "program": "our DFT code", "energy_above_hull_meV_per_atom": 40, "magnetic_order": "none"}, "notes_on_the_results": {"notes": ["Part of Sn 5p lies far down, among the s bands, which pull its lower mark down to −13.1 eV, and can pull its centre too, which comes out at −4.87 eV, so neither is given as a value.", "The remaining notes are on the crystal's structure and ground state.", "The crystal's relaxation began in space group P2_1/m with 8 atoms in the primitive cell, and ended within 0.03 Å of the higher symmetry of space group P4/nmm.", "Another structure of this formula, one from Alexandria in space group P4/mmm, lies 16 meV per atom below the crystal.", "In r²SCAN+rVV10, a gap as narrow as this crystal's is often half the real one, or less."]}, "run_times": {"this_property": ["Our DFT code, r²SCAN+rVV10 single point with density of states, 2 runs (8 atoms, 147 k-points, 845-point k-mesh for the density of states): 19 to 22 s each on 16 vCPUs.", "Of these, the runs added for the analysis of the shells (methods run: r²SCAN+rVV10) used 5.9 vCPU-minutes.", "Of these, the runs added for the analysis of the band edges (methods run: r²SCAN+rVV10) used 5.1 vCPU-minutes.", "A calculation may also rest on runs that weren't added for it."]}}